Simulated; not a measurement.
{"formula": "NiCrTeO6", "space_group": "P-31c", "property": "lattice thermal conductivity", "of": {"temperature_K": 300}, "method": {"name": "harmonic phonons by finite displacements in r²SCAN+U", "program": "Our DFT code for the forces and phonopy 4.13 for the interpolation, with our own scripts for the force constants and sums", "known_error": "In our tests of r²SCAN, 11 of 136 crystals with a measured structure had an imaginary mode, and in 7 crystals whose lowest mode was at 20i to 73i cm⁻¹, VASP's lay within 9 cm⁻¹ of it."}, "notes": ["The electrons are smeared by 0.15 eV, which weakens any anomaly that comes from the Fermi surface.", "r²SCAN can invent an imaginary mode in a magnetic metal: in our test it gave a stable ferromagnet (hcp Co) a large one, in two programs.", "The k-points can move a metal's low modes far: in our tests a denser mesh raised one by half in one metal, and made a large imaginary one real in another.", "The values leave out spin–orbit coupling.", "The remaining notes are on the crystal's structure and ground state.", "r²SCAN+U can choose the wrong magnetic order, or give one to a crystal that really has none."], "caution": "Some of these results are doubtful; see the notes after them.", "structure": {"cell": {"a": 5.002, "c": 8.801}, "sites": [["Ni", "2b", 0, 0, 0], ["Cr", "2c", "1/3", "2/3", 0.25], ["Te", "2d", "2/3", "1/3", 0.25], ["O", "12i", 0.0023, 0.3522, 0.1332]], "relaxed_in": "r²SCAN+U (U = 2.4 eV on Ni and 1 eV on Cr)", "starting_structure": "a calculated one from the Open Quantum Materials Database"}, "values": {"conductivity_W_per_m_K": null}, "ground_state": {"method": "r²SCAN+U", "program": "our DFT code", "energy_above_hull_meV_per_atom": 78, "magnetic_order": "ferrimagnetic"}, "notes_on_the_results": {"notes": ["No conductivity was calculated, since the Boltzmann equation needs every phonon to be real.", "The imaginary modes weren't calculated again with more k-points, although too few can make one where the bands are steep.", "There are imaginary modes at 3 of the 4 wavevectors that were calculated. The lowest calculated mode is 393i cm⁻¹ at M. It has 66% of its kinetic energy on O, 19% on Cr and 14% on Te, and moves the atoms mostly perpendicular to c. O moves furthest. So the crystal, as calculated, would distort at 0 K.", "The remaining notes are on the crystal's structure and ground state.", "The Cr ions lie on a symmetry axis and, by a rough count from the net moment, may have their d level partly filled, and no run started from a Jahn–Teller distortion that alternates from ion to ion. So r²SCAN+U could have missed a gap that needs such a distortion, or an order of the orbitals or charges.", "The crystal comes out as a metal with its U, which suits insulators: a U favours moments, and an order of charges or orbitals that would open a gap can be missed."]}, "run_times": {"this_property": ["Our DFT code, r²SCAN+U single point, 48 runs (spin-polarised): from 15 s (18 atoms, 384 k-points) to 5.5 min (36 atoms, 192 k-points) on 16 vCPUs (AMD EPYC), summing to 2.5 h.", "phonopy, phonon spectrum and thermal properties from given force constants (18 atoms): 2 s on 4 vCPUs (AMD EPYC).", "phonopy, phonon density of states from given force constants (18 atoms): 2 s on 4 vCPUs (AMD EPYC).", "Together these used 40 vCPU-hours."]}}